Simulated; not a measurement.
{"formula": "Cs2NaTbCl6", "space_group": "Fm-3m", "property": "phonon spectrum", "method": {"name": "harmonic phonons by finite displacements in r²SCAN+rVV10", "program": "Our DFT code for the forces and phonopy 4.13 for the interpolation, with our own scripts for the force constants and sums", "known_error": "In our tests of r²SCAN on insulators without moments, the highest optical frequency at Γ, without any longitudinal shift, was typically 1.3% from the measured one (91 crystals) and the entropy at 298 K 1.2% (62), with nine in ten within about 6 and 4%, but one soft polar mode was 30% too low."}, "notes": ["The force constants are from frozen waves at 6 distinct wavevectors, on a superlattice that is at least 21 Å across.", "The LO–TO splitting is from Born charges and ε∞ found by perturbation theory in our DFT code with r²SCAN.", "The sums over the modes are given whether or not the crystal survives to each temperature, and leave out anharmonicity and thermal expansion.", "The sums also lack the part of the 4f electrons that are held in the core.", "An instability between the calculated wavevectors could be missed, as could a weak one to a uniform strain.", "The Debye temperature is that of a Debye spectrum with the same mean frequency, and can lie far from the usual one, which rests on the sound waves.", "The dispersion's lines are in the reciprocal axes of the conventional cell, and run from Γ up to the wave that doubles the primitive cell. A point with * is interpolated, which is least sure for the lowest branches, and can make a real mode imaginary. At ζ = 0 the longitudinal modes have their shift for that direction.", "Our tests of these vibrations against measurement had no crystal with a partly filled 4f shell in the core.", "The remaining notes are on the crystal's structure and ground state.", "Tb is calculated as trivalent, with its 4f electrons held in the core, so their moment and levels are left out. Its PAW file is pslibrary's, regenerated with an added f projector that was set by agreement with VASP.", "The gap in r²SCAN+rVV10 is usually too narrow, but the 4f levels that are left out, above all Pr's and Tb's, can really lie inside a wide gap, and make the real one narrower still."], "values": {"has_imaginary_modes": false, "highest_frequency_cm-1": 305, "optical_frequencies_at_gamma_cm-1": [21, 21, 21, 46, 46, 46, 54, 54, 54, 78, 78, 78, 101, 101, 101, 124, 124, 124, 187, 187, 187, 241, 241, 262, 262, 262, 298], "frequencies_at_zone_boundary_cm-1": {"X": [26, 41, 41, 42, 42, 42, 51, 51, 59, 61, 72, 72, 82, 83, 83, 102, 102, 108, 108, 114, 131, 188, 188, 192, 241, 262, 262, 263, 271, 291], "L": [37, 37, 42, 42, 45, 50, 51, 56, 56, 58, 58, 65, 75, 89, 89, 110, 110, 116, 116, 125, 130, 169, 169, 176, 246, 246, 260, 260, 292, 305]}, "dispersion_cm-1": {"(ζ, 0, 0)": {"ζ = 0": [0, 0, 0, 21, 21, 21, 46, 46, 46, 54, 54, 62, 78, 78, 78, 101, 101, 124, 124, 124, 131, 187, 187, 187, 241, 241, 262, 262, 297, 298], "ζ = 1/2": [24, 25, 25, 44, 44, 46, 46, 48, 48, 55, 55, 76, 80, 81, 81, 101, 101, 118, 118, 127, 128, 173, 187, 187, 241, 251, 262, 262, 286, 299], "ζ = 1": [26, 41, 41, 42, 42, 42, 51, 51, 59, 61, 72, 72, 82, 83, 83, 102, 102, 108, 108, 114, 131, 188, 188, 192, 241, 262, 262, 263, 271, 291]}, "(ζ, ζ, 0)": {"ζ = 0": [0, 0, 0, 21, 21, 21, 46, 46, 46, 54, 54, 62, 78, 78, 78, 101, 101, 124, 124, 124, 131, 187, 187, 187, 241, 241, 262, 262, 297, 298], "ζ = 1/2": [34, 37, 42, 43, 47, 48, 49, 52, 52, 56, 60, 73, 75, 82, 89, 102, 108, 116, 117, 124, 129, 169, 174, 189, 246, 247, 260, 262, 288, 301], "ζ = 1": [26, 41, 41, 42, 42, 42, 51, 51, 59, 61, 72, 72, 82, 83, 83, 102, 102, 108, 108, 114, 131, 188, 188, 192, 241, 262, 262, 263, 271, 291]}, "(ζ, ζ, ζ)": {"ζ = 0": [0, 0, 0, 21, 21, 21, 46, 46, 46, 54, 54, 62, 78, 78, 78, 101, 101, 124, 124, 124, 131, 187, 187, 187, 241, 241, 262, 262, 297, 298], "ζ = 1/4*": [26, 26, 35, 38, 38, 39, 46, 46, 46, 59, 59, 66, 73, 82, 82, 104, 104, 121, 121, 124, 132, 178, 178, 182, 245, 245, 260, 260, 293, 302], "ζ = 1/2": [37, 37, 42, 42, 45, 50, 51, 56, 56, 58, 58, 65, 75, 89, 89, 110, 110, 116, 116, 125, 130, 169, 169, 176, 246, 246, 260, 260, 292, 305]}}, "density_of_states": {"bin_width_cm-1": 20, "percent_of_modes": [0, 8, 25, 10, 7, 13, 7, 0, 5, 5, 0, 0, 7, 7, 4, 2]}, "mean_frequency_cm-1": 122, "mean_frequency_by_element_cm-1": {"Cs": 46, "Na": 181, "Tb": 116, "Cl": 138}, "debye_temperature_of_the_mean_frequency_K": 234, "widest_gap_cm-1": 49, "branch_groups": [{"branches": 15, "range_cm-1": [0, 89], "kinetic_energy_percent": {"Cl": 50, "Cs": 40, "Tb": 10}}, {"branches": 6, "range_cm-1": [101, 132], "kinetic_energy_percent": {"Cl": 85, "Tb": 12}}, {"branches": 3, "range_cm-1": [169, 192], "kinetic_energy_percent": {"Na": 81}}, {"branches": 4, "range_cm-1": [241, 263], "kinetic_energy_percent": {"Cl": 85}}, {"branches": 2, "range_cm-1": [271, 305], "kinetic_energy_percent": {"Cl": 89}}], "zero_point_energy_meV_per_atom": 22.7, "vibrational_free_energy_meV_per_atom": {"50 K": 21, "100 K": 13, "200 K": -17, "298 K": -58, "600 K": -227, "1000 K": -511}, "vibrational_entropy_J_per_K_mol_atoms": {"50 K": 9.6, "100 K": 20.6, "200 K": 35.2, "298 K": 44.6, "600 K": 61.7, "1000 K": 74.3}, "isochoric_heat_capacity_J_per_K_mol_atoms": {"50 K": 12.7, "100 K": 18.9, "200 K": 22.9, "298 K": 23.9, "600 K": 24.7, "1000 K": 24.8}, "isochoric_specific_heat_at_298_K_J_per_g_K": 0.363, "mean_on_site_force_constant_N_per_m": {"Cs": 18, "Na": 47, "Tb": 183, "Cl": 56}, "rms_displacement_along_one_axis_at_298_K_Å": {"Cs": 0.173, "Na": 0.128, "Tb": 0.108, "Cl": 0.19}, "rms_displacement_along_one_axis_at_0_K_Å": {"Cs": 0.054, "Na": 0.067, "Tb": 0.037, "Cl": 0.072}}, "structure": {"cell": {"a": 10.658}, "sites": [["Cs", "8c", 0.25, 0.25, 0.25], ["Na", "4a", 0, 0, 0], ["Tb", "4b", 0.5, 0.5, 0.5], ["Cl", "24e", 0.2535, 0, 0]], "relaxed_in": "r²SCAN+rVV10", "starting_structure": "a calculated one from the Materials Project"}, "ground_state": {"method": "r²SCAN+rVV10", "program": "our DFT code", "energy_above_hull_meV_per_atom": 0, "magnetic_order_without_4f_moments": "none"}, "notes_on_the_results": {"notes": ["The optical frequencies at Γ are without the shift of the longitudinal modes, which takes none above the highest.", "The zone's boundary is listed only where a wave doubles the cell. The softest mode there has 100% of its kinetic energy on Cl, and moves the atoms mostly across the wavevector. Cl moves furthest."]}, "run_times": {"this_property": ["Our DFT code, r²SCAN+rVV10 single point, 5 runs (10 atoms, 4×4×4 k-mesh): 12 to 34 s each on 4 vCPUs (AMD EPYC), summing to 2.1 min.", "Our DFT code, r²SCAN+rVV10 single point, 20 runs: from 9 s (20 atoms, 32 k-points) to 34 s (40 atoms, 16 k-points) on 16 vCPUs (AMD EPYC), summing to 7.5 min.", "Our DFT code, r²SCAN DFPT permittivity and Born charges with their ground state (10 atoms, 3×3×3 k-mesh, 4×4×4 k-mesh for the field's response in a reduced basis, 8×8×8 k-mesh for the sum of the electric susceptibility): 2.5 min on 4 vCPUs (AMD EPYC).", "phonopy, phonon spectrum and thermal properties from given force constants (10 atoms): 3 s on 4 vCPUs (AMD EPYC).", "phonopy, phonon density of states from given force constants (10 atoms): 3 s on 4 vCPUs (AMD EPYC).", "phonopy, phonon dispersion from given force constants (10 atoms): 2 s on 4 vCPUs (AMD EPYC).", "Together these used 2.3 vCPU-hours."]}}